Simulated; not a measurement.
{"material": "amorphous SiO₂/largely crystalline HfO₂ with an oxide layer of Y, at 10.9×10¹⁴ cations/cm²", "family": "thinner and thicker dipole layers between amorphous silica and largely crystalline hafnia", "design": {"dopant": "Y", "codopant": null, "share": 50, "cations": 12}, "added_cations_1e14_per_cm2": {"Y": 10.88}, "method": "Learned potentials made this structure. NEP89 quenched the two films, and PET-MAD relaxed them, and then, with every mass set to 25 u, melted the middle of the stack at 5000 K, held it at 3200 K for 4.5 ps, cooled it to 1400 K in 9 ps and then to 100 K, and relaxed it. r²SCAN at 500 eV (PAW, Γ point, dipole correction) then relaxed it for up to 12 steps, towards 0.12 eV/Å. Atoms tagged 0 stayed where the potentials put them, and those tagged 2 moved as one body. The undoped stacks' and crystalline oxides' values were calculated beforehand in the DFT code, with the same PAW files. A threshold shift is the vacuum step of a blank, which is the same stack with a layer of HfO₂, less this stack's. The blank's layer has as many cations as this one. What HSE06 adds to the blank is taken from a blank with eight. No cell was tested for whether bonds still join the silica to the hafnia.", "check_against_measurements": "At this dose the method failed its check. With La, Al and Y, mean shifts from the blank were 0.37 V off, where predicting no shift gives 0.29, though the three came out in the measured order. From the stack with no layer, which wasn't the check's zero, they were 0.20 V off. The measured values were interpolated or scaled from other doses, and the other elements and quantities are unchecked at this one. Measured with Y alone, in other stacks: −0.14 V for 0.1 nm of its oxide, and −0.22 V for 0.7 nm (Zheng et al., IEEE Transactions on Electron Devices, 2022).", "limits": "There is no silicon channel, gate metal or fixed charge, and the layer was put at the interface by hand. The potentials have no explicit long-range electrostatics. PET-MAD's energies favour large dipoles more than r²SCAN's do, so it probably exaggerates differences between layers. The slab's free faces can set its gap. The melt's height is fixed by an assumed volume for each oxide, which the added thickness mostly repeats.", "note": "This is one small glass. Its step scatters from glass to glass by 0.6 to 1.2 V, depending on the layer, so only the mean of many is a prediction. A state's shares are as the DFT code divides it among the atoms, and another division would give other shares.", "zero_of_the_shifts": "The blank only adds HfO₂ to HfO₂, which should shift nothing, yet its vacuum step lies 0.41 ± 0.05 V from that of the stack with no layer, for an unknown cause. So the zero of these shifts is unsure by about that much, and those from the blank were mostly more negative than the measured ones.", "threshold_shift_of_all_cells_V": {"mean": -0.667, "standard_error": 0.079, "cells": 128, "mean_from_the_stack_with_no_layer": -0.257}, "r2SCAN": {"vacuum_step_hafnia_less_silica_eV": -0.138, "slab_gap_eV": 3.79, "highest_filled_state_shares": {"Si": 0.0, "O": 0.95, "Hf": 0.03, "Y": 0.03}, "lowest_empty_state_shares": {"Si": 0.09, "O": 0.52, "Hf": 0.01, "Y": 0.38}, "threshold_shift_V": -1.476, "largest_force_left_eV_per_angstrom": 0.118, "dopants": {"Y": {"effective_coordination_number": 5.25, "oxygen_bond_angstrom": 2.274, "share_of_its_oxygens_on_Si": 0.49, "share_of_its_oxygens_on_Hf": 0.49}}, "Si_O_Si_bridges": 40, "oxygens_on_one_Si": 16, "O_O_bonds": 0}, "structure_from_the_learned_potentials": {"cell_angstrom": [10.5, 10.5, 30.0], "elements": "Si O Si O O Si Si O Si O O O O Si O Si O O O O Si O Si O O Si Si Si O O O O Si O O Si O O O Si O O O Si O Si O O O O O O O Si Si O O O O O O O Si Si Si O Si O O Si O O Hf Hf Hf Hf Hf O O O Hf Hf O Hf Hf O O O O O O Hf O O O O O O Hf Hf O Hf O O O O O O Hf O O O Hf O Hf O Hf Hf O O O O O Hf O Hf O O O O O Hf Hf O Hf Hf O O O O O O O O O O O Y O Y Y O Y O Y O O O O Y Y Y O Y O Y O O O O O O Y Y", "tags": "111100101001000000000101111000010101001010100010101100110001111111110011222122222111221121121212111112121112121222121121221212121221122121112122111111111111111111111111111111", "positions_angstrom": [[7.05, 4.771, 8.846], [6.115, 2.746, 11.501], [2.857, 3.601, 12.444], [3.728, 3.031, 13.654], [0.617, 8.298, 5.551], [5.634, 7.336, 8.231], [5.953, 6.141, 14.661], [6.863, 6.361, 8.681], [0.28, 4.587, 13.373], [8.092, 10.269, 7.627], [0.619, 5.64, 5.686], [4.712, 7.691, 9.535], [3.835, 1.949, 5.06], [0.667, 4.243, 6.517], [4.625, 6.351, 7.405], [8.202, 0.136, 6.033], [4.425, 3.103, 7.302], [7.179, 9.641, 5.221], [0.771, 4.534, 8.115], [8.822, 2.155, 8.261], [4.677, 1.736, 8.14], [5.669, 4.259, 9.449], [8.435, 2.931, 6.894], [2.118, 8.722, 9.775], [9.819, 4.406, 11.959], [8.506, 9.478, 10.75], [4.95, 3.244, 10.502], [1.352, 7.004, 6.147], [7.817, 1.752, 5.91], [5.42, 7.312, 5.059], [9.778, 3.491, 6.194], [9.9, 9.15, 9.904], [3.579, 0.453, 5.704], [1.923, 2.575, 11.609], [2.006, 3.444, 6.084], [3.16, 7.554, 10.28], [9.753, 10.49, 5.552], [1.272, 7.04, 7.78], [8.69, 9.544, 12.339], [5.799, 8.831, 5.625], [3.754, 7.525, 11.766], [2.869, 7.014, 5.598], [2.063, 0.071, 12.352], [7.788, 0.97, 8.676], [6.238, 1.427, 8.464], [0.658, 9.84, 6.048], [8.208, 4.542, 10.014], [2.009, 0.063, 5.494], [10.33, 6.132, 9.944], [0.725, 9.852, 7.658], [8.13, 0.597, 10.211], [10.186, 1.343, 12.099], [3.978, 0.544, 7.282], [3.627, 3.347, 5.906], [1.736, 9.696, 13.675], [1.118, 0.638, 9.958], [5.976, 8.555, 7.218], [4.214, 4.76, 5.307], [7.401, 4.099, 7.417], [7.171, 8.672, 10.37], [2.888, 9.103, 14.628], [4.164, 2.083, 9.649], [9.193, 5.564, 10.939], [1.093, 5.924, 8.945], [1.184, 1.147, 11.515], [6.341, 4.809, 15.599], [0.842, 9.671, 9.302], [8.34, 6.616, 11.763], [4.566, 9.791, 5.143], [4.319, 6.324, 5.803], [1.157, 7.882, 16.285], [2.443, 6.135, 9.823], [6.863, 4.394, 23.409], [9.451, 2.64, 24.508], [4.2, 9.643, 24.5], [2.558, 6.266, 20.359], [9.453, 9.64, 24.505], [8.304, 0.894, 24.933], [5.454, 6.141, 22.924], [2.732, 6.142, 23.12], [1.617, 4.393, 23.412], [0.492, 6.218, 17.326], [1.936, 5.316, 16.133], [0.688, 2.678, 20.774], [9.45, 6.139, 24.507], [5.494, 4.396, 24.884], [1.644, 7.925, 21.287], [9.989, 1.216, 19.852], [0.244, 7.895, 24.874], [4.295, 7.497, 20.462], [9.397, 8.701, 20.52], [1.617, 7.894, 23.404], [9.653, 1.695, 16.279], [8.302, 4.393, 24.936], [0.272, 9.738, 18.212], [0.243, 4.389, 24.881], [0.699, 6.312, 19.322], [2.69, 9.67, 19.66], [4.282, 8.408, 18.449], [4.318, 2.924, 21.03], [1.337, 0.816, 21.388], [6.866, 7.888, 23.405], [5.79, 5.109, 18.526], [2.73, 2.645, 23.124], [4.05, 0.975, 21.485], [10.398, 5.977, 14.061], [7.356, 0.826, 21.227], [0.205, 2.635, 22.926], [7.62, 2.658, 20.355], [7.984, 6.139, 23.114], [7.941, 5.9, 19.577], [5.451, 2.651, 22.924], [6.867, 0.893, 23.406], [2.73, 9.644, 23.112], [1.689, 9.841, 16.573], [5.493, 0.895, 24.872], [7.524, 9.486, 20.35], [4.014, 9.614, 21.178], [8.304, 7.886, 24.933], [4.089, 4.947, 20.708], [7.979, 2.645, 23.119], [3.053, 7.897, 24.931], [9.026, 6.672, 16.969], [4.2, 2.645, 24.51], [5.531, 2.388, 19.655], [1.614, 0.893, 23.406], [1.633, 1.246, 17.348], [3.053, 0.892, 24.931], [1.437, 4.585, 21.307], [0.202, 9.644, 22.92], [5.494, 7.894, 24.877], [0.656, 9.7, 20.277], [9.346, 0.864, 17.994], [3.053, 4.396, 24.941], [4.202, 6.144, 24.51], [5.975, 5.966, 20.326], [5.453, 9.639, 22.917], [6.86, 7.804, 21.248], [9.382, 3.729, 20.694], [2.587, 2.656, 19.876], [0.209, 6.138, 22.927], [6.637, 4.244, 21.294], [0.244, 0.888, 24.88], [7.976, 9.64, 23.123], [5.439, 9.679, 19.717], [7.763, 2.273, 13.537], [1.869, 4.852, 12.896], [2.225, 6.921, 14.5], [8.04, 2.538, 18.442], [9.386, 0.901, 14.314], [7.938, 4.788, 17.647], [0.99, 0.192, 14.768], [1.168, 3.111, 16.256], [7.92, 9.958, 18.37], [5.868, 3.377, 13.719], [10.242, 4.332, 17.414], [3.541, 3.12, 16.929], [8.808, 9.471, 15.205], [3.907, 4.158, 11.317], [3.614, 1.482, 18.26], [9.188, 7.867, 13.705], [4.184, 5.145, 17.004], [5.842, 7.714, 17.594], [9.658, 6.066, 20.838], [0.819, 8.407, 13.298], [7.72, 8.363, 16.726], [0.228, 3.237, 14.205], [7.024, 7.355, 14.672], [5.96, 5.537, 13.11], [3.6, 9.852, 17.208], [4.406, 6.438, 15.088], [3.111, 6.666, 18.378], [8.41, 2.498, 11.558], [6.02, 7.251, 11.535]]}, "structure_after_r2SCAN": {"cell_angstrom": [10.5, 10.5, 30.0], "elements": "Si O Si O O Si Si O Si O O O O Si O Si O O O O Si O Si O O Si Si Si O O O O Si O O Si O O O Si O O O Si O Si O O O O O O O Si Si O O O O O O O Si Si Si O Si O O Si O O Hf Hf Hf Hf Hf O O O Hf Hf O Hf Hf O O O O O O Hf O O O O O O Hf Hf O Hf O O O O O O Hf O O O Hf O Hf O Hf Hf O O O O O Hf O Hf O O O O O Hf Hf O Hf Hf O O O O O O O O O O O Y O Y Y O Y O Y O O O O Y Y Y O Y O Y O O O O O O Y Y", "tags": "111100101001000000000101111000010101001010100010101100110001111111110011222122222111221121121212111112121112121222121121221212121221122121112122111111111111111111111111111111", "positions_angstrom": [[7.029, 4.777, 8.836], [6.088, 2.697, 11.436], [2.825, 3.602, 12.332], [3.662, 3.012, 13.55], [0.617, 8.298, 5.551], [5.634, 7.336, 8.231], [5.922, 6.046, 14.413], [6.863, 6.361, 8.681], [0.269, 4.549, 13.26], [8.092, 10.269, 7.627], [0.619, 5.64, 5.686], [4.716, 7.718, 9.526], [3.835, 1.949, 5.06], [0.667, 4.243, 6.517], [4.625, 6.351, 7.405], [8.202, 0.136, 6.033], [4.425, 3.103, 7.302], [7.179, 9.641, 5.221], [0.771, 4.534, 8.115], [8.822, 2.155, 8.261], [4.677, 1.736, 8.14], [5.656, 4.22, 9.39], [8.435, 2.931, 6.894], [2.128, 8.721, 9.758], [9.806, 4.397, 11.868], [8.521, 9.48, 10.74], [4.932, 3.236, 10.456], [1.352, 7.004, 6.147], [7.817, 1.752, 5.91], [5.42, 7.312, 5.059], [9.778, 3.491, 6.194], [9.916, 9.16, 9.905], [3.579, 0.453, 5.704], [1.885, 2.609, 11.475], [2.006, 3.444, 6.084], [3.181, 7.556, 10.268], [9.753, 10.49, 5.552], [1.272, 7.04, 7.78], [8.695, 9.544, 12.331], [5.799, 8.831, 5.625], [3.751, 7.519, 11.766], [2.869, 7.014, 5.598], [2.081, 0.082, 12.179], [7.788, 0.97, 8.676], [6.238, 1.427, 8.464], [0.658, 9.84, 6.048], [8.194, 4.555, 9.985], [2.009, 0.063, 5.494], [10.327, 6.154, 9.912], [0.725, 9.852, 7.658], [8.119, 0.583, 10.201], [10.168, 1.334, 11.943], [3.978, 0.544, 7.282], [3.627, 3.347, 5.906], [1.743, 9.612, 13.43], [1.126, 0.67, 9.836], [5.976, 8.555, 7.218], [4.214, 4.76, 5.307], [7.401, 4.099, 7.417], [7.187, 8.67, 10.365], [2.908, 9.025, 14.363], [4.137, 2.058, 9.633], [9.182, 5.58, 10.888], [1.104, 5.924, 8.942], [1.176, 1.171, 11.39], [6.379, 4.791, 15.399], [0.855, 9.666, 9.288], [8.374, 6.645, 11.733], [4.566, 9.791, 5.143], [4.319, 6.324, 5.803], [1.06, 7.801, 15.948], [2.456, 6.137, 9.81], [6.796, 4.246, 23.119], [9.383, 2.493, 24.218], [4.133, 9.495, 24.211], [2.477, 6.136, 20.071], [9.385, 9.492, 24.215], [8.236, 0.746, 24.643], [5.387, 5.994, 22.635], [2.665, 5.995, 22.83], [1.549, 4.246, 23.122], [0.409, 6.136, 17.005], [1.904, 5.223, 15.902], [0.62, 2.521, 20.489], [9.382, 5.991, 24.217], [5.427, 4.248, 24.594], [1.57, 7.772, 21.001], [9.961, 1.074, 19.524], [0.177, 7.748, 24.584], [4.229, 7.346, 20.172], [9.332, 8.609, 20.218], [1.55, 7.746, 23.114], [9.657, 1.597, 16.057], [8.235, 4.246, 24.646], [0.208, 9.613, 17.916], [0.176, 4.241, 24.592], [0.625, 6.208, 19.0], [2.629, 9.51, 19.393], [4.203, 8.281, 18.174], [4.244, 2.795, 20.759], [1.269, 0.67, 21.1], [6.798, 7.74, 23.116], [5.72, 5.006, 18.294], [2.662, 2.498, 22.834], [3.976, 0.833, 21.193], [10.381, 5.917, 13.979], [7.298, 0.695, 20.937], [0.138, 2.488, 22.636], [7.519, 2.515, 20.057], [7.917, 5.992, 22.824], [7.885, 5.798, 19.32], [5.384, 2.504, 22.635], [6.8, 0.746, 23.116], [2.662, 9.496, 22.823], [1.622, 9.75, 16.332], [5.426, 0.747, 24.583], [7.467, 9.345, 20.102], [3.959, 9.476, 20.911], [8.236, 7.738, 24.643], [3.994, 4.807, 20.458], [7.912, 2.497, 22.829], [2.986, 7.749, 24.641], [8.917, 6.592, 16.616], [4.133, 2.497, 24.22], [5.444, 2.252, 19.366], [1.547, 0.745, 23.116], [1.618, 1.138, 17.088], [2.986, 0.744, 24.642], [1.32, 4.462, 20.996], [0.135, 9.497, 22.63], [5.427, 7.746, 24.587], [0.6, 9.569, 19.988], [9.246, 0.709, 17.715], [2.986, 4.249, 24.651], [4.134, 5.996, 24.22], [5.904, 5.837, 20.095], [5.385, 9.491, 22.628], [6.782, 7.67, 20.975], [9.304, 3.552, 20.378], [2.523, 2.526, 19.61], [0.142, 5.991, 22.637], [6.565, 4.094, 21.009], [0.176, 0.74, 24.59], [7.909, 9.493, 22.834], [5.379, 9.517, 19.433], [7.745, 2.219, 13.436], [1.841, 4.861, 12.761], [2.245, 6.848, 14.245], [7.964, 2.402, 18.151], [9.345, 0.796, 14.114], [7.878, 4.694, 17.394], [0.93, 0.05, 14.519], [1.155, 3.025, 16.058], [7.815, 9.809, 18.118], [5.829, 3.25, 13.638], [10.155, 4.262, 17.128], [3.547, 3.026, 16.685], [8.754, 9.417, 15.112], [3.887, 4.168, 11.234], [3.594, 1.364, 18.001], [9.259, 7.816, 13.653], [4.136, 5.069, 16.772], [5.672, 7.549, 17.181], [9.64, 5.837, 20.55], [0.845, 8.326, 12.998], [7.586, 8.267, 16.506], [0.231, 3.17, 14.031], [6.86, 7.376, 14.247], [5.971, 5.378, 12.895], [3.53, 9.738, 16.96], [4.364, 6.285, 14.804], [3.03, 6.567, 18.096], [8.392, 2.526, 11.484], [6.062, 7.385, 11.719]]}, "run_times": ["melt and quench of 2 cells with the learned potential PET-MAD, 64 runs (174 atoms): 2,222 to 5,512 s each on 4 vCPUs (AMD EPYC, Intel Xeon).", "r²SCAN relaxation, 128 runs (174 atoms): 111 to 937 s each on 16 vCPUs (AMD EPYC, Intel Xeon).", "HSE06 single point, 4 runs (174 atoms): 446 to 554 s each on 16 vCPUs (AMD EPYC)."]}